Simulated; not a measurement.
{"formula": "Cd4TeSeS2", "space_group": "I-42m", "property": "band gap under pressure", "method": {"name": "r²SCAN+rVV10, from cells of slightly less and more volume with the shape and atoms relaxed, at 0 K", "program": "dft", "known_error": "In our tests of r²SCAN on nine mostly stiff crystals without moments, the gap's dE/d ln V was on average 1.0 eV from the measured one and its dE/dP 7 meV per GPa, though a soft crystal's error per GPa can be many times that."}, "notes": ["The slopes leave out spin–orbit coupling, which can change them.", "The remaining notes are on the crystal's structure and ground state.", "Without spin–orbit coupling, a narrow gap in r²SCAN+rVV10 of a compound of Sb, Te, Hg or Tl can be too wide as well as too narrow.", "With spin–orbit coupling a gap in r²SCAN+rVV10 is usually too narrow, so it needn't be nearer the real one than the gap without."], "structure": {"cell": {"a": 6.09, "c": 12.104}, "sites": [["Cd", "8i", 0.2392, 0.2392, 0.3644], ["Te", "2a", 0, 0, 0], ["Se", "2b", 0, 0, 0.5], ["S", "4d", 0, 0.5, 0.25]], "relaxed_in": "r²SCAN+rVV10", "starting_structure": "a calculated one from the Alexandria database"}, "values": {"gap_slope_with_pressure_meV_per_GPa": 38.1, "gap_slope_with_log_volume_eV": -2.08, "least_direct_gap_slope_with_log_volume_eV": -2.08, "hydrostatic_bulk_modulus_GPa": 54.8}, "ground_state": {"method": "r²SCAN+rVV10", "program": "dft", "energy_above_hull_meV_per_atom": 24, "band_gap_eV": 1.09, "band_gap_with_spin_orbit_eV": 0.95, "magnetic_order": "none"}, "notes_on_the_results": {"notes": ["With 2% less and more volume (steps of 0.02 in ln V), and the shape and atoms relaxed, the pressure changes by +1.15 and −1.05 GPa, which is a bulk modulus of 54.8 GPa. Each 1% of volume changes a by 0.32% and c by 0.36%.", "The r²SCAN+rVV10 gap changes by +41 meV when squeezed and by −42 meV when stretched, so dE/d ln V is −2.08 eV and dE/dP is 38.1 meV per GPa.", "The gap stays direct, so the least direct gap has nearly the same slope."]}, "run_times": {"this_property": ["r²SCAN+rVV10 relaxation in a fixed cell, 5 runs (8 atoms, 200 k-points): from 7 s (1 step) to 14 s (3 steps) on 16 vCPUs (AMD EPYC), summing to 49 s.", "r²SCAN+rVV10 single point with band energies, 3 runs (8 atoms): from 15 s (75 k-points, bands at 37 k-points) to 15 s (36 k-points, bands at 31 k-points) on 4 vCPUs (AMD EPYC), summing to 45 s.", "Together these used 16 vCPU-minutes."]}}